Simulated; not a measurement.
{"formula": "Sc5Hf3N8", "space_group": "R-3m", "property": "Bader charges", "method": {"name": "r²SCAN, with Bader's analysis of the density", "program": "our DFT code", "known_error": "In our tests on over 100 crystals, our DFT code's and VASP's mean charges of an element differed by 0.01 e in the median, and by about 0.3 e at most, in perchlorates, where our DFT code's match a calculation with all the electrons."}, "notes": ["A Bader charge is not an oxidation state: in a salt it's usually smaller, and in an alloy it also counts how the atoms share the space.", "Our own script averages the atoms' charges, and gives any maximum of the density on a bond between two like atoms of a non-metal or metalloid to those atoms.", "Electrons between the atoms, as in an electride, count as an atom's unless the density has a maximum there.", "The values leave out spin–orbit coupling."], "values": {"mean_charges_e": {"Sc": 1.8, "Hf": 2.2, "N": -1.95}, "mean_basin_volumes_Å3": {"Sc": 8.8, "Hf": 10.8, "N": 13.3}}, "structure": {"cell": {"a": 6.371, "c": 15.608}, "sites": [["Sc", "3a", 0, 0, 0], ["Sc", "3b", 0, 0, 0.5], ["Sc", "9d", 0.5, 0, 0.5], ["Hf", "9e", 0.5, 0, 0], ["N", "6c", 0, 0, 0.2516], ["N", "18h", 0.1652, 0.8348, 0.5848]], "relaxed_in": "r²SCAN", "starting_structure": "a calculated one from the Alexandria database"}, "ground_state": {"method": "r²SCAN", "program": "our DFT code", "energy_above_hull_meV_per_atom": 0, "magnetic_order": "none"}, "run_times": {"this_property": ["Our DFT code, r²SCAN single point with Bader charges (16 atoms, 8×8×8 k-mesh): 9 s on 16 vCPUs (AMD EPYC)."]}}